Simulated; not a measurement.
{"material": "amorphous Ta₀.₇Zr₀.₃O₂.₃₅ on GaN", "family": "amorphous insulators on GaN and silicon carbide", "design": {"channel": "GaN", "host": "Ta", "guest": "Zr", "share": 0.3, "nitrogen": 0}, "what": "one cell of amorphous Ta₀.₇Zr₀.₃O₂.₃₅", "formula": "Ta20Zr9O68", "method": "Quenched from the melt with the learned potential PET-MAD, which also gave the vibrations, and relaxed with its cell in r²SCAN (our DFT code). The gap with vibrations is from one snapshot, so its difference from the gap at rest is noisy. A gap is at Γ. It passes over one filled level for every 20 anions, and up to as many empty ones that are spread over fewer than ten atoms. The optical permittivity is from r²SCAN in VASP.", "check_against_measurements": {"summary": "Barriers for holes were compared with 18 photoemission values from three groups, mostly of simple oxides on GaN. A change of insulator within one group's values was 0.63 eV off, against 1.03 eV for predicting no change, but among the metal oxides alone it was hardly better than predicting no change. Barriers for electrons failed the same check (1.6 eV off, no better than no change), and oxynitrides, the interface's own dipole and the other properties are unchecked.", "properties": {"barrier for holes": {"bar": "missed, with an error in a change of 0.63 eV, where 0.5 was allowed and predicting no change gives 1.03", "least_change_taken_as_resolved": "0.65 eV"}}, "failed": {"barrier for electrons": "an error in a change of 1.63 eV, against a bar of 0.50 and 1.60 for predicting no change"}}, "known_limit": "Against 12 measured cases on GaN and SiC, ten of this method's conduction edges were within about 0.8 eV, as often high as low. MgO's was about 3 eV too low, and that of an oxide of Al and Ti 1.5 eV too high. So a change in the barrier for electrons between insulators was no better than predicting none.", "caveats": ["By our own rule, a cell is partly crystallised if its cations' strongest Bragg peak is over half a perfect crystal's. Glassy ones have 0.15 to 0.4 of it, and some lie between.", "The hybrid's gaps of these glasses can miss those of real films by about 2 eV either way. Silica's is 9.9 eV against a measured 8.9 (Afanas'ev and Stesmans, 2000), and MgO's barriers on GaN are 2.3 eV for holes and 0.1 for electrons, against a measured 1.2 and 2.8 (Supardan and colleagues, 2019)."], "quench_ps": 14.1, "partly_crystallised": false, "density_g_cm3": 6.332, "optical_permittivity_zz": 3.916, "gap_ev": {"r2scan": 3.974, "hse06": 5.038, "dielectric_dependent_pbe0": 5.855, "dielectric_dependent_pbe0_with_vibrations": 5.74}, "cations": {"Ta": {"anions_around": 5.8, "median_bond_angstrom": 1.967}, "Zr": {"anions_around": 6.222, "median_bond_angstrom": 2.114}}, "largest_force_left_ev_angstrom": 0.239, "structure_from_learned_potential": {"lattice_angstrom": [[11.382, 0.0, 0.0], [0.0, 11.382, 0.0], [0.0, 0.0, 11.382]], "sites_fractional": [["O", 0.4144, 0.9226, 0.8138], ["Ta", 0.3659, 0.3097, 0.6812], ["Ta", 0.2613, 0.5794, 0.5385], ["Ta", 0.6145, 0.7306, 0.6353], ["O", 0.5167, 0.8383, 0.5381], ["O", 0.591, 0.3823, 0.4074], ["O", 0.2891, 0.2291, 0.5687], ["Ta", 0.3709, 0.8614, 0.6648], ["O", 0.7148, 0.6095, 0.7016], ["Zr", 0.3953, 0.0651, 0.9115], ["O", 0.7624, 0.5386, 0.0915], ["O", 0.7183, 0.8793, 0.1053], ["Ta", 0.0308, 0.0868, 0.1937], ["O", 0.2324, 0.4098, 0.0273], ["O", 0.4013, 0.9668, 0.3532], ["O", 0.887, 0.5784, 0.5256], ["O", 0.0822, 0.5843, 0.9237], ["Zr", 0.7174, 0.1519, 0.9288], ["O", 0.5305, 0.3085, 0.6421], ["O", 0.8959, 0.042, 0.5932], ["O", 0.6551, 0.0496, 0.5611], ["Ta", 0.8719, 0.5696, 0.715], ["O", 0.1358, 0.7758, 0.1744], ["Zr", 0.3052, 0.0957, 0.4445], ["O", 0.36, 0.4731, 0.6128], ["Zr", 0.6259, 0.2444, 0.5163], ["Ta", 0.9144, 0.1378, 0.4537], ["O", 0.0282, 0.0157, 0.0388], ["O", 0.1696, 0.6854, 0.3903], ["O", 0.0172, 0.5588, 0.1662], ["O", 0.9361, 0.4323, 0.3466], ["O", 0.9745, 0.8206, 0.429], ["O", 0.5792, 0.608, 0.2559], ["O", 0.6486, 0.2999, 0.0073], ["Zr", 0.8821, 0.91, 0.0079], ["Zr", 0.2826, 0.3005, 0.1726], ["O", 0.2435, 0.3735, 0.7837], ["O", 0.6339, 0.9174, 0.3164], ["O", 0.3481, 0.87, 0.076], ["Ta", 0.5366, 0.9729, 0.4386], ["O", 0.5509, 0.7144, 0.0279], ["O", 0.8162, 0.9924, 0.8602], ["O", 0.2036, 0.8499, 0.7157], ["Ta", 0.0093, 0.3683, 0.2067], ["Ta", 0.9747, 0.4058, 0.5074], ["Zr", 0.1248, 0.867, 0.3505], ["Ta", 0.3888, 0.7149, 0.0227], ["O", 0.116, 0.4875, 0.5218], ["O", 0.3516, 0.5406, 0.3914], ["Ta", 0.5378, 0.2373, 0.1101], ["O", 0.3831, 0.1862, 0.0638], ["O", 0.029, 0.0446, 0.3646], ["O", 0.7412, 0.787, 0.5161], ["O", 0.6866, 0.8656, 0.7149], ["O", 0.5671, 0.0873, 0.9762], ["Zr", 0.1805, 0.6102, 0.2348], ["Zr", 0.6937, 0.6941, 0.1358], ["O", 0.8007, 0.6989, 0.2821], ["O", 0.3342, 0.6302, 0.1495], ["O", 0.6205, 0.1381, 0.2095], ["O", 0.4804, 0.7309, 0.725], ["O", 0.3627, 0.5817, 0.9125], ["O", 0.2302, 0.0236, 0.9498], ["Ta", 0.7379, 0.0099, 0.2165], ["O", 0.9217, 0.417, 0.6684], ["Ta", 0.5205, 0.5282, 0.3821], ["O", 0.9343, 0.385, 0.0623], ["O", 0.4592, 0.3547, 0.194], ["O", 0.8629, 0.7252, 0.0288], ["O", 0.2381, 0.764, 0.9331], ["O", 0.864, 0.5221, 0.8699], ["O", 0.0403, 0.837, 0.9292], ["O", 0.7889, 0.0734, 0.3657], ["O", 0.2045, 0.9535, 0.4692], ["O", 0.3942, 0.1939, 0.7999], ["O", 0.0369, 0.2538, 0.495], ["Ta", 0.1205, 0.738, 0.8036], ["Ta", 0.7609, 0.0123, 0.6885], ["Ta", 0.9117, 0.5588, 0.0286], ["O", 0.3178, 0.7277, 0.5638], ["O", 0.9669, 0.7053, 0.7302], ["O", 0.8044, 0.0921, 0.0695], ["O", 0.1671, 0.422, 0.2545], ["O", 0.1682, 0.9886, 0.2039], ["O", 0.5746, 0.6115, 0.509], ["O", 0.9385, 0.2201, 0.2695], ["Ta", 0.8542, 0.7145, 0.4318], ["Ta", 0.1756, 0.8977, 0.0384], ["O", 0.3955, 0.0052, 0.5893], ["Ta", 0.2249, 0.4957, 0.8914], ["O", 0.5025, 0.1455, 0.4358], ["O", 0.1078, 0.2315, 0.1376], ["O", 0.8108, 0.2697, 0.4992], ["O", 0.2727, 0.1986, 0.3096], ["O", 0.1944, 0.6076, 0.7254], ["O", 0.7151, 0.1598, 0.7501], ["O", 0.9038, 0.956, 0.2026]]}, "structure_after_r2scan": {"lattice_angstrom": [[12.231, -0.088, -0.276], [-0.088, 10.703, 0.163], [-0.276, 0.163, 11.083]], "sites_fractional": [["O", 0.3913, 0.8537, 0.8595], ["Ta", 0.3849, 0.3066, 0.6898], ["Ta", 0.2478, 0.5489, 0.4729], ["Ta", 0.6211, 0.7108, 0.5935], ["O", 0.5702, 0.8466, 0.487], ["O", 0.6218, 0.3725, 0.4171], ["O", 0.3116, 0.1824, 0.6132], ["Ta", 0.3519, 0.7907, 0.6892], ["O", 0.7275, 0.6046, 0.691], ["Zr", 0.3758, 0.0315, 0.9124], ["O", 0.7064, 0.6115, 0.0401], ["O", 0.7526, 0.887, 0.0772], ["Ta", 0.0364, 0.1106, 0.1931], ["O", 0.2476, 0.4751, 0.0797], ["O", 0.4263, 0.9775, 0.3453], ["O", 0.8805, 0.5459, 0.5501], ["O", 0.118, 0.5476, 0.8857], ["Zr", 0.6078, 0.1899, 0.8911], ["O", 0.5374, 0.3264, 0.661], ["O", 0.897, 0.0194, 0.578], ["O", 0.6867, 0.0563, 0.5244], ["Ta", 0.8737, 0.5583, 0.7325], ["O", 0.1034, 0.8025, 0.1664], ["Zr", 0.3321, 0.0688, 0.4667], ["O", 0.3289, 0.4371, 0.5886], ["Zr", 0.638, 0.2404, 0.5486], ["Ta", 0.9034, 0.1345, 0.4413], ["O", 0.0414, 0.0443, 0.0293], ["O", 0.1798, 0.6794, 0.3577], ["O", 0.0221, 0.5569, 0.1292], ["O", 0.9471, 0.4696, 0.3685], ["O", 0.9727, 0.7689, 0.4136], ["O", 0.5816, 0.5992, 0.2565], ["O", 0.5582, 0.3219, 0.9993], ["Zr", 0.9068, 0.9173, 0.988], ["Zr", 0.2827, 0.335, 0.2279], ["O", 0.3138, 0.362, 0.8323], ["O", 0.6507, 0.9057, 0.266], ["O", 0.3327, 0.925, 0.0718], ["Ta", 0.5713, 0.9933, 0.3923], ["O", 0.537, 0.7893, 0.0685], ["O", 0.8469, 0.9841, 0.8334], ["O", 0.1918, 0.8313, 0.7142], ["Ta", 0.0044, 0.4002, 0.2232], ["Ta", 0.9801, 0.3931, 0.5411], ["Zr", 0.11, 0.8612, 0.3472], ["Ta", 0.3923, 0.7526, 0.0356], ["O", 0.1136, 0.4872, 0.5419], ["O", 0.3553, 0.4917, 0.3604], ["Ta", 0.4999, 0.2271, 0.1273], ["O", 0.349, 0.211, 0.1017], ["O", 0.0093, 0.0229, 0.3505], ["O", 0.7413, 0.7082, 0.4559], ["O", 0.7084, 0.8514, 0.6759], ["O", 0.518, 0.0808, 0.0125], ["Zr", 0.1793, 0.6291, 0.177], ["Zr", 0.6687, 0.7336, 0.1653], ["O", 0.8254, 0.6483, 0.2306], ["O", 0.3393, 0.6911, 0.1796], ["O", 0.5959, 0.1303, 0.2373], ["O", 0.5006, 0.7211, 0.6918], ["O", 0.4008, 0.5955, 0.9609], ["O", 0.2186, 0.0441, 0.9151], ["Ta", 0.7327, 0.0383, 0.1688], ["O", 0.9466, 0.4004, 0.706], ["Ta", 0.5191, 0.4901, 0.3617], ["O", 0.8704, 0.4055, 0.1297], ["O", 0.4636, 0.3568, 0.2354], ["O", 0.9041, 0.732, 0.002], ["O", 0.2162, 0.746, 0.9864], ["O", 0.8534, 0.5041, 0.8933], ["O", 0.0597, 0.8598, 0.9127], ["O", 0.7899, 0.0876, 0.328], ["O", 0.2127, 0.944, 0.4519], ["O", 0.4526, 0.165, 0.8096], ["O", 0.0314, 0.2355, 0.506], ["Ta", 0.1227, 0.7242, 0.8239], ["Ta", 0.7749, 0.0042, 0.6781], ["Ta", 0.8536, 0.5726, 0.0503], ["O", 0.3063, 0.6852, 0.5516], ["O", 0.978, 0.6873, 0.7433], ["O", 0.718, 0.143, 0.0277], ["O", 0.158, 0.4553, 0.2926], ["O", 0.1676, 0.0133, 0.2055], ["O", 0.5423, 0.5847, 0.5012], ["O", 0.9521, 0.235, 0.2862], ["Ta", 0.8669, 0.6475, 0.3994], ["Ta", 0.1712, 0.9285, 0.0383], ["O", 0.3825, 0.9395, 0.6159], ["Ta", 0.2704, 0.5058, 0.9088], ["O", 0.5078, 0.1457, 0.4745], ["O", 0.1061, 0.2725, 0.1548], ["O", 0.8266, 0.2716, 0.5104], ["O", 0.276, 0.212, 0.3561], ["O", 0.2696, 0.6372, 0.7826], ["O", 0.6948, 0.1509, 0.7347], ["O", 0.8908, 0.0356, 0.1453]]}, "run_times": ["r²SCAN and HSE06 on the channel's crystal in our DFT code (4 atoms): 11 s on 16 vCPUs (Intel Xeon).", "melt, quench and vibrations of the glass with PET-MAD, 6 runs (97 atoms): 1,960 to 2,048 s each on 4 vCPUs (AMD EPYC).", "r²SCAN relaxation of the glass in our DFT code, 6 runs (97 atoms): 258 to 1,275 s each on 16 vCPUs (AMD EPYC, Intel Xeon).", "levels of the glass in our DFT code, once with HSE06 and twice with dielectric-dependent PBE0, 6 runs (97 atoms): 197 to 772 s each on 16 vCPUs (AMD EPYC, Intel Xeon).", "melt and quench of the insulator on the channel with PET-MAD, 10 runs (281 atoms): 1,054 to 2,757 s each on 16 vCPUs (AMD EPYC, Intel Xeon).", "r²SCAN relaxation of the stack in our DFT code, 10 runs (371 atoms): 693 to 1,557 s each on 16 vCPUs (Intel Xeon)."]}